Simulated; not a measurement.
{"formula": "CaAlF5", "space_group": "P2_1/c", "property": "Seebeck coefficient against doping and temperature", "of": {"carriers": "electrons"}, "method": {"name": "Boltzmann equation at a constant relaxation time, on r²SCAN's bands with spin–orbit coupling", "program": "The DFT code and BoltzTraP2 26.3.1", "known_error": "In our only tests with gaps over 1 eV in r²SCAN, on three oxides and TiCoSb, whose gaps reach 2.2 eV, it fell short of all 14 measured coefficients, typically by a third. Our checks add no k-points between the lines that a note describes, so a value can occasionally be off by several times what they show, above all where many bands cross near an edge, as in a supercell."}, "notes": ["Each mass is that of one parabolic band with as many electrons and the same conductivity or Seebeck coefficient.", "The values without an axis are for grains of all orientations side by side. In so low a symmetry the axes are the conductivity's principal ones, which are found anew at each doping and temperature.", "While one sign of carrier conducts, the coefficient depends on how the relaxation time changes with energy, and not on its length. The second set of values has scattering in proportion to the density of states, which in doped crystals missed measurements by more, nearly always falling short, and sometimes had the wrong sign.", "The highest power factor is sought among the dopings of 10¹⁷ to 10²¹ per cm³ that give the coefficient the carriers' own sign, and leave the Fermi level within 0.5 eV of the gap.", "Doping only moves the Fermi level in the static crystal's bands, which is crude at 10²¹ per cm³. Phonon drag and polarons are left out, and whether the crystal can be so doped or so heated isn't calculated.", "The remaining notes are on the crystal's structure and ground state.", "The gap of a halide in r²SCAN is typically 25 to 35% too narrow, by our tests."], "values": {"net_doping_per_cm3": [1e+18, 1e+19, 1e+20, 1e+21], "seebeck_coefficient_microvolt_per_K": {"300 K": [-422, -230, -78, null], "600 K": [-512, -316, -138, null], "900 K": [-565, -368, -182, null]}, "seebeck_coefficient_with_scattering_by_density_of_states_microvolt_per_K": {"300 K": [-378, -189, -53, null], "600 K": [-466, -272, -102, null], "900 K": [-518, -322, -140, null]}, "seebeck_coefficient_by_axis_microvolt_per_K": {"best conducting": {"300 K": [null, null, -78, null], "600 K": [-512, -316, -137, null], "900 K": [-565, -368, -181, null]}, "second": {"300 K": [-422, -230, -78, null], "600 K": [-512, -316, -138, null], "900 K": [-566, -369, -182, null]}, "third": {"300 K": [-422, -230, -78, null], "600 K": [-512, -316, -137, null], "900 K": [-565, -368, -181, null]}}, "conductivity_over_relaxation_time_1e18_per_ohm_m_s": {"300 K": [0.049, 0.48, 4.7, null], "600 K": [0.048, 0.48, 4.7, null], "900 K": [0.047, 0.47, 4.6, null]}, "conductivity_over_relaxation_time_by_axis_1e18_per_ohm_m_s": {"best conducting": {"300 K": [null, null, 4.8, null], "600 K": [0.048, 0.48, 4.8, null], "900 K": [0.048, 0.48, 4.7, null]}, "second": {"300 K": [0.049, 0.49, 4.7, null], "600 K": [0.048, 0.48, 4.7, null], "900 K": [0.047, 0.47, 4.7, null]}, "third": {"300 K": [0.048, 0.48, 4.7, null], "600 K": [0.047, 0.47, 4.6, null], "900 K": [0.046, 0.46, 4.5, null]}}, "fermi_level_above_the_conduction_band_bottom_eV": {"300 K": [-0.06, 0.01, 0.13, null], "600 K": [-0.18, -0.05, 0.11, null], "900 K": [-0.31, -0.13, 0.09, null]}, "conductivity_mass_in_electron_masses": {"300 K": [0.58, 0.58, 0.59, null], "600 K": [0.59, 0.59, 0.6, null], "900 K": [0.6, 0.6, 0.61, null]}, "seebeck_mass_in_electron_masses": {"300 K": [0.57, 0.57, 0.58, null], "600 K": [0.58, 0.58, 0.58, null], "900 K": [0.58, 0.58, 0.59, null]}, "highest_power_factor_over_relaxation_time_1e10_W_per_m_K2_s": {"300 K": 3.2, "600 K": 8.9, "900 K": 16}, "doping_at_that_power_factor_per_cm3": {"300 K": 4e+19, "600 K": 1e+20, "900 K": 2e+20}, "seebeck_coefficient_at_that_power_factor_microvolt_per_K": {"300 K": -129, "600 K": -132, "900 K": -131}, "gap_of_these_bands_eV": 8.22}, "structure": {"cell": {"a": 5.334, "b": 9.83, "c": 7.305, "beta": 109.8}, "sites": [["Ca", "4e", 0.0297, 0.0199, 0.2552], ["Al", "4e", 0.3952, 0.247, 0.5996], ["F", "4e", 0.1182, 0.1265, 0.5562], ["F", "4e", 0.1518, 0.1184, 0.0089], ["F", "4e", 0.3418, 0.6383, 0.3616], ["F", "4e", 0.3634, 0.212, 0.341], ["F", "4e", 0.3879, 0.6092, 0.8159]], "relaxed_in": "r²SCAN", "starting_structure": "a calculated one from the Materials Project"}, "ground_state": {"method": "r²SCAN", "program": "dft", "energy_above_hull_meV_per_atom": 7, "magnetic_order": "none"}, "notes_on_the_results": {"notes": ["The bands have a gap of 8.22 eV, against a gap of 8.22 eV without spin–orbit coupling.", "Within 0.3 eV of their bottom, the conduction bands have minima at Γ (one valley).", "The sums count the calculated bands' states within 1.2 eV of the band edges, with BoltzTraP2's limit on the Fermi function's argument (fd._FD_XMAX) set to 60. For the second set, our script finds the mean squared velocity at each energy in bins of 0.005 meV, on up to eight randomly shifted k-meshes.", "BoltzTraP2 interpolated the bands from 271 k-points that symmetry leaves distinct, and misses further points near the edges by about 1 meV. The crystal's lattice planes lie up to 9.8 Å apart, so each k-point near a band edge was put on a line of 12 across the zone, at right angles to those planes. As a check, the sums were repeated with lines of half as many, and with a Fourier series that is smoother from one line to the next, each time with other random shifts. That changes the given tables of Seebeck coefficients and conductivities by 5% or less, with a coefficient's size taken as at least 86 μV/K and at most 500. Any that it changes by over 5%, or doesn't give, is null, as is an axis's coefficient wherever its conductivity is. So is any mass or power factor that rests on one, or itself changes by over 10%, or whose best doping isn't settled.", "A Seebeck coefficient is also null where the Fermi level would lie over 0.5 eV beyond the gap, which wasn't calculated."]}, "run_times": {"this_property": ["r²SCAN+SOC single point with band energies, 3 runs (28 atoms, 36 k-points): from 21 s (bands at 5 k-points) to 69 s (bands at 71 k-points) on 16 vCPUs (AMD EPYC), summing to 2.2 min.", "r²SCAN+SOC single point with band energies (28 atoms, 36 k-points, bands at 183 k-points): 2.4 min on 16 vCPUs (Intel Xeon).", "BoltzTraP2, band interpolation and Boltzmann transport, 3 runs (28 atoms, 23 bands): from 26 s to 33 s (both of those: 271 irreducible k-points) on 4 vCPUs (Intel Xeon), summing to 90 s.", "BoltzTraP2, band interpolation and search for valleys (28 atoms, 23 bands, 94 irreducible k-points): 2 s on 4 vCPUs (AMD EPYC).", "Together these used 79 vCPU-minutes."]}}